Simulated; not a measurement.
{"formula": "Cr3Fe", "space_group": "Cmmm", "property": "magnetic ground state among collinear orders", "method": {"name": "r²SCAN", "program": "dft", "known_error": "On metals of V to Ni other than oxides and halides in our tests, it told rightly whether a magnet has a net moment or is an antiferromagnet in 82 of 96, made strong magnets' net moments 14% too large on average, and gave moments to 13 of 22 that have no magnetic order. Its competing phases and elements may have used any of our builds. Put on one zero, their energies agreed within 0.13 meV per atom in nine of ten, but about one magnetic run in fifty ended in another state."}, "notes": ["The moments are spins alone, and a site's is that within a sphere whose radius is about 0.4 of its atom's shortest bond.", "A label such as Cr1 counts that element's sites, in the structure's order.", "r²SCAN puts the magnetic metals Cr, Fe and Co too low in energy beside many of their compounds, so one that has been made can seem unstable, most of all where that element is among its competing phases.", "Plain r²SCAN's moments in the antiferromagnetic metals that we tested were about right where the measured ones are large, but 1 to 2 μB too high where those are about 2 μB or less. Plain r²SCAN also gives moments, small or large, to many metals that have no magnetic order.", "r²SCAN's large moments on Cr made several metals' volumes over 5% too large in our tests."], "caution": "Some of these results are doubtful; see the notes after them.", "structure": {"cell": {"a": 2.929, "b": 4.229, "c": 8.348}, "sites": [["Cr", "2a", 0, 0, 0], ["Cr", "4l", 0, 0.5, 0.2523], ["Fe", "2d", 0, 0, 0.5]], "relaxed_in": "r²SCAN", "starting_structure": "a calculated one from the Alexandria database"}, "values": {"magnetic_order": "antiferromagnetic", "kind_of_order_is_decided_in_this_method": true, "net_moment_μB_per_formula_unit": 0.0, "site_moments_μB": {"Cr1": [2.52, -2.52], "Cr2": [2.51, -2.51], "Fe": [2.86, -2.86]}, "list_of_orders": [{"order": "the ground state's order (spins opposed in all of the Cr2–Fe pairs at 2.53 Å, all of the Cr1–Cr2 pairs at 2.57 Å and all of the Cr1–Cr1 pairs at 2.57 Å)", "energy_meV_per_magnetic_atom": -236}, {"order": "spins opposed in none of the Cr2–Fe pairs at 2.53 Å, all of the Cr1–Cr2 pairs at 2.57 Å and all of the Cr1–Cr1 pairs at 2.57 Å (1.4 μB on Fe)", "energy_meV_per_magnetic_atom": -156}, {"order": "parallel spins on Fe with Cr2 opposed (0.4 μB on Cr)", "energy_meV_per_magnetic_atom": 0}]}, "ground_state": {"method": "r²SCAN", "program": "dft", "energy_above_hull_meV_per_atom": 175}, "notes_on_the_results": {"notes": ["By their coarse meshes of k-points, the list's energies can be several meV off.", "In a separate calculation of its elastic constants at 0 K, a strain lowered the structure's energy, so it came out mechanically unstable. These values are for it undistorted.", "Spins are opposed in all of the Cr2–Fe pairs at 2.53 Å and in all of the Cr1–Cr2 pairs at 2.57 Å. The spins form alternating (012) layers, 1.5 Å apart.", "This is the lowest state found from 30 collinear starts. The list's distances and energies, per Cr or Fe atom, are from rougher runs with fewer k-points, on one structure close to the final one. With the two compared states relaxed and with the full k-points, this state lies 89 meV per Cr or Fe atom below parallel spins."]}}